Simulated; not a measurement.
{"title": "Co-reactant's ligand exchange, on α-cristobalite SiO₂(101) with 4.9 single silanols per nm²: first SiCl₄ binds at O–H and loses Cl as HCl; and in this step H₂O replaces the grafted group's Cl with OH, releasing HCl, helped by one NH₃ from the gas, which leaves bound to the hydrogen halide", "sort": "co-reactant's ligand exchange", "process": "Steps of this sort occur in a co-reactant's half-cycle of atomic layer deposition. These molecules and this surface are one of many combinations that were calculated for comparison, and need not be a working process.", "equation": "O–SiCl₃* + H₂O + NH₃ → O–SiCl₂(OH)* + NH₃·HCl", "notation": "A star marks what is bound to the surface. The atoms before a grafted atom count the surface's hydrogens that its ligands have taken, and it may be bonded to more. Energies from the gas include the helping molecule's own adsorption.", "surface": "α-cristobalite SiO₂(101) with 4.9 single silanols per nm², carrying the product of O–H* + SiCl₄ → O–SiCl₃* + HCl. Its Si atom is bonded to one O of the face's own", "molecules": ["SiCl₄, silicon tetrachloride", "H₂O, water", "NH₃, ammonia"], "series": [{"series": "on α-cristobalite SiO₂(101) with 4.9 single silanols per nm²: first MCl₄ binds at O–H and loses Cl as HCl; and in this step H₂O replaces the grafted group's Cl with OH, releasing HCl, helped by one NH₃ from the gas, which leaves bound to the hydrogen halide", "what_changes": "the central atom M", "here": "Si"}, {"series": "on α-cristobalite SiO₂(101) with 4.9 single silanols per nm²: first a precursor of Si binds at O–H and loses Cl as HCl; and in this step H₂O replaces the grafted group's Cl with OH, releasing HCl, helped by one NH₃ from the gas, which leaves bound to the hydrogen halide", "what_changes": "the rest of the precursor", "here": "SiCl₄"}, {"series": "on α-cristobalite SiO₂(101) with 4.9 single silanols per nm²: first SiCl₄ binds at O–H and loses Cl as HCl; and in this step H₂O replaces the grafted group's Cl with OH, releasing HCl, with or without a helper, whose own adsorption counts in energies from the gas", "what_changes": "the helping molecule", "here": "one NH₃ from the gas, which leaves bound to the hydrogen halide"}], "method": {"slab": "The slab was cut from the bulk crystal, with two sheets of tetrahedra. Its lowest layers are held at the bulk's places, and their cut bonds are capped with H. Its top was annealed with the learned potential PET-MAD-S 1.6, and r²SCAN+rVV10 then chose among several forms. The cell has r²SCAN+rVV10's own lattice constants. For this record DFT relaxed all but the 40 held atoms of the slab's 115 (Si₃₃H₁₅O₆₄Cl₃), in a periodic cell of 12.86 by 12.86 Å at 99° (1.63 nm²) that is 25 Å high. Any DFT that went into making the slab beforehand, as for its lattice constants, was done in our DFT code, another plane-wave PAW code.", "dft": "Plane-wave PAW DFT in VASP 6.6.1, with a cutoff of 500 eV, the Γ point alone, Gaussian smearing of 0.01 eV and a dipole correction. Each gas is one molecule in a box, at the same cutoff. The PAW datasets are VASP's Cl_h, H_GW, N_GW_new, O_GW_new and Si, whose projectors are applied in real space on slabs. Structures were converged on r²SCAN+rVV10's own forces, to 0.03 eV/Å unless a doubt says otherwise, by our optimiser, in which a learned potential only chooses the next point. Each energy is then a single point from a fresh start, with its total moment held at a whole number. Where a closed shell on a slab had orbitals that polarise easily, or a narrow gap, a start with opposed moments was tried too, and a triplet if that won, if the gap was narrow or, in r²SCAN+rVV10, if one atom had filled and empty levels close together. A molecule with a small gap was tried at other total moments. Other methods began from r²SCAN+rVV10's moments, and on a slab kept an open shell's total. The lowest state is given, and that search can miss a lower one. The values in HSE06-D3(BJ), rev-vdW-DF2 and RPBE are such single points on r²SCAN+rVV10's structures, and not those methods' own minima or saddles. RPBE has no dispersion term, so can put a state that dispersion binds, as it does a large adsorbed molecule, far too high. Short launches in RPBE start each run, seed its spins, and print the charges of r²SCAN+rVV10's orbitals, which they then hold still. Their energies and forces, of which VASP can warn, aren't used.", "search": "Paths were searched with the potential PET-MAD (PET-MAD-S 1.6, learned from r²SCAN without spin), with D3(BJ) added. From 3 choices of reacting atoms it relaxed 224 poses with the bonds half made, tried to climb from 44 of them to saddles, and drove the bonds from 20 other starts, and found 17 paths, repeats included. A second learned potential made 187 further searches for saddles and relaxed 200 poses of the adsorbed gas. The path that is given began as the second potential's proposal. 4 of the lowest paths were then tried in DFT. The record gives one that runs downhill from the gas if there is one, and otherwise the lowest, preferring those without side reactions. A lower path, or another reaction altogether, may exist. Any barrier between the gas and the path's start wasn't searched for in DFT.", "clusters": "A value “on a cluster” is the slab's in HSE06-D3(BJ), plus the named method's less HSE06-D3(BJ)'s on H6Cl3NO2Si, which is cut from each structure around the reacting atoms, with H on its 1 cut bonds. A gas is its own cluster. Those runs are PySCF's, all-electron and scalar-relativistic (X2C), with density fitting and no counterpoise correction. The functionals are in x2c-TZVPPall with added diffuse functions, and the VV10 and rVV10 terms are evaluated on densities that were converged without them. CCSD(T) is on restricted Hartree–Fock orbitals in x2c-TZVPPall, with a frozen core, and without the empty natural orbitals that MP2 and HSE06 hardly fill. MP2 adds those orbitals and the step to x2c-QZVPPall with diffuse functions, without extrapolating. Whatever the cluster leaves out, such as most of a molecule's binding by dispersion, stays the hybrid's. As a test of the cut, the change from r²SCAN+rVV10 to HSE06-D3(BJ) in the reaction energy differs by 0.02 eV between cluster and slab, or 5% of that value. In six other cases, ωB97M-V's values on a cluster lay a mean 0.07 eV (6%) from its values on the whole slab in our DFT code, mostly binding more, and 0.19 eV (25%) for one adsorption.", "zero_point_terms": "They are harmonic, from the vibrations of 12 atoms at and around the reacting bonds, with all the others held. Each is for r²SCAN+rVV10's own states, and needn't suit a method whose value is between others. DFT's are from central differences of 0.03 Å, which soften the turning of an X–H, so that a free H₂'s or HF's reads up to about 200i cm⁻¹. "}, "known_errors": ["This sort of step missed our check against measurements. Against 4 measured apparent activation energies, of silanes with silica's OH and of water with Al–CH₃, with zero-point terms added, r²SCAN+rVV10 was off by 0.27 eV on average (31% of their mean size), and too low in 2. On the same structures the error was 0.26 eV (30%) in HSE06-D3(BJ), 0.28 eV (33%) in rev-vdW-DF2, 0.48 eV (56%) in RPBE. Of 5 differences over 0.3 eV between those cases, r²SCAN+rVV10 had the right sign in 3, and was off by 0.45 eV (55%) on average. One reference was measured in supercritical CO₂, and one is our slope through two measured rates. No barrier of a metal precursor, or on a nitride, was checked. As a rough test of energies, one molecule's ligand exchanges in r²SCAN+rVV10 released this share of a whole cycle's measured heat, which includes the film's condensation: 72% for Al₂O₃. These checks, and any counts of repeated searches, are from calculations in our DFT code, another code. On our DFT code's structures for 81 cases, VASP's barriers and energies differed from that code's by a mean 0.016 eV in r²SCAN+rVV10 (1.4% of their mean size), by 0.009 eV or less in HSE06-D3(BJ) and RPBE (under 1%), and by 0.031 eV in rev-vdW-DF2 (3%). In the 38 quickest of 64 cases that were repeated whole, r²SCAN+rVV10's values differed by a median 0.013 eV (1%). But three of those searches ended with another path or site, and had values up to fourfold, or 1.5 eV, apart.", "In 97 random steps of this kind, searched with one potential, a second search with twice the tries found a path more than 0.1 eV lower, or one with no barrier, in 16, where barriers averaged 0.9 eV. Three slower ones hadn't ended, and neither search can find a mechanism that wasn't among its routes.", "In our DFT code, a finer k-mesh moved barriers and reaction energies by under 0.01 eV on average (under 1%), and by 0.17 eV at most.", "Energies are electronic ones, extrapolated to no smearing, with no zero-point, thermal or entropy terms and no spin–orbit coupling. They hold for this slab and coverage, and the slab's size wasn't varied for this case."], "reacting_bonds": {"site_and_mechanism": "at the grafted Si, with NH₃ taking the proton", "bonds_to_form": ["Si112–O116"], "bonds_to_break": ["O116–H117", "Si112–Cl115"], "pairs_that_the_search_drew_together": ["H117–N119", "H117–Cl115"]}, "outcome": "No saddle was found, and the barrier is unknown. The path ran downhill, but from a shallow minimum 0.76 eV above the adsorbed complex, and the way there wasn't calculated. So from that complex this path needs at least that much.", "values": [{"quantity": "barrier", "definition": "No saddle was found, in r²SCAN+rVV10. The other methods didn't test that.", "eV": null}, {"quantity": "adsorption energy", "definition": "The energy of the adsorbed complex less that of the reactants apart. It's negative where the gas binds, before it reacts. Only places near the reacting sites were searched.", "eV": {"r²SCAN+rVV10": -1.37, "CCSD(T) on a cluster": -1.26, "HSE06-D3(BJ)": -1.34, "rev-vdW-DF2": -1.3, "RPBE": -0.76, "ωB97M-V on a cluster": -1.28}, "agreement": "The slab's 3 methods with dispersion agree on the sign, and span 0.07 eV, or 5% of r²SCAN+rVV10's value. RPBE, without dispersion, has the same sign as r²SCAN+rVV10.", "zero_point_term_to_add_eV": {"r²SCAN+rVV10": 0.19}}, {"quantity": "reaction energy", "definition": "The energy of the products apart less that of the reactants apart. It's negative where the step releases energy. The surface after was relaxed from this path's end, and may not be in its lowest form.", "eV": {"r²SCAN+rVV10": -0.45, "CCSD(T) on a cluster": -0.31, "HSE06-D3(BJ)": -0.39, "rev-vdW-DF2": -0.37, "RPBE": -0.38, "ωB97M-V on a cluster": -0.34}, "agreement": "The slab's 3 methods with dispersion agree on the sign, and span 0.08 eV, or 18% of r²SCAN+rVV10's value. RPBE, without dispersion, has the same sign as r²SCAN+rVV10.", "zero_point_term_to_add_eV": {"r²SCAN+rVV10": 0.03}}, {"quantity": "reaction energy to the lowest product found", "definition": "The same equation's energy, to the lowest product of a separate search over sites and conformers, which a learned potential proposed and DFT relaxed. No path to that product was calculated. This case's series take this value. Its route or site, before it relaxed: at the grafted Si, with NH₃ taking the proton. In it Si112 is bonded to O98, O116, Cl115 and Cl114; O116 is bonded to H118 and Si112.", "eV": {"r²SCAN+rVV10": -0.97, "HSE06-D3(BJ)": -0.86, "rev-vdW-DF2": -0.87, "RPBE": -0.7}, "agreement": "The slab's 3 methods with dispersion agree on the sign, and span 0.11 eV, or 11% of r²SCAN+rVV10's value. RPBE, without dispersion, has the same sign as r²SCAN+rVV10."}, {"quantity": "reaction energy before anything leaves", "definition": "The energy of the path's end less that of the reactants apart.", "eV": {"r²SCAN+rVV10": -2.16, "CCSD(T) on a cluster": -1.9, "HSE06-D3(BJ)": -2.03, "rev-vdW-DF2": -1.99, "RPBE": -1.03, "ωB97M-V on a cluster": -1.97}, "agreement": "The slab's 3 methods with dispersion agree on the sign, and span 0.17 eV, or 8% of r²SCAN+rVV10's value. RPBE, without dispersion, has the same sign as r²SCAN+rVV10.", "zero_point_term_to_add_eV": {"r²SCAN+rVV10": 0.25}}, {"quantity": "desorption energy of what leaves", "definition": "The energy of the products apart less that of the path's end. It includes the surface's relaxation afterwards, and no barrier to it was searched for.", "eV": {"r²SCAN+rVV10": 1.71, "CCSD(T) on a cluster": 1.59, "HSE06-D3(BJ)": 1.64, "rev-vdW-DF2": 1.62, "RPBE": 0.65, "ωB97M-V on a cluster": 1.64}, "agreement": "The slab's 3 methods with dispersion agree on the sign, and span 0.09 eV, or 5% of r²SCAN+rVV10's value. RPBE, without dispersion, has the same sign as r²SCAN+rVV10.", "zero_point_term_to_add_eV": {"r²SCAN+rVV10": -0.22}}], "notes": ["DFT's first path began at -0.61 eV from the reactants apart in r²SCAN+rVV10, had no saddle, and left the barrier unknown. It then tried the proposed paths that have saddles. That gave a path whose saddles and end reach -2.10 eV, and whose last energy, with any further reactions, is -0.68 eV. It was less sound or not clearly better, so this record gives the first. The first's last energy is -0.45 eV.", "HSE06-D3(BJ)'s exact exchange is on VASP's coarser grid (PRECFOCK = Fast). "], "states": {"about": "All of these are r²SCAN+rVV10's, unless a key names another method. An atom's number is its place in the cell, and a bonded neighbour is any atom within about 1.3 times the sum of the covalent radii, which at a saddle can be a mere contact. Energies count from the surface before the step, with any arriving gas far away. Stiff vibrations are the harmonic ones above 1300 cm⁻¹, of the atoms around the reacting bonds alone. A slab's gap and edges are those of the whole thin slab at its k-points, surface states and underside included, so they aren't the material's own. Where a molecule has no bound empty level, its LUMO is a state of its box. The dipole is the whole cell's, and is positive where its positive end is on top. Bader's charges are from VASP's smooth valence density, in basins that critic2 found, and in tests lay up to 0.23 e from those of our DFT code (about 6% of Si's, and 10% of H's). ", "in_order": [{"state": "the surface before the step", "is": "a minimum", "lengths_Å": {"Si112–Cl115": 2.02}, "bonded_neighbours_Å": {"Si112": "O98 1.60, Cl114 2.02, Cl115 2.02, Cl113 2.03", "Cl115": "Si112 2.02"}, "bader_charges_e": {"Si112": 3.01, "Cl115": -0.73}, "gap_eV": {"r²SCAN+rVV10": 6.62, "HSE06-D3(BJ)": 7.69}, "band_edges_from_the_vacuum_eV": {"r²SCAN+rVV10": {"highest_filled": -8.24, "lowest_empty": -1.61}, "HSE06-D3(BJ)": {"highest_filled": -9.15, "lowest_empty": -1.46}}, "dipole_e_Å": -0.12}, {"state": "the first arriving gas", "is": "a molecule of H₂O", "lengths_Å": {"O116–H117": 0.96}, "stiff_vibrations_per_cm": [1629, 3778, 3882], "bonded_neighbours_Å": {"O116": "H117 0.96, H118 0.96", "H117": "O116 0.96"}, "bader_charges_e": {"O116": -1.25, "H117": 0.62}, "homo_lumo_gap_eV": {"r²SCAN+rVV10": 7.19, "HSE06-D3(BJ)": 7.95}}, {"state": "the second arriving gas", "is": "a molecule of NH₃", "stiff_vibrations_per_cm": [1663, 1665, 3449, 3570, 3574], "bonded_neighbours_Å": {"N119": "H121 1.01, H120 1.01, H122 1.01"}, "bader_charges_e": {"N119": -1.23}, "homo_lumo_gap_eV": {"r²SCAN+rVV10": 6.21, "HSE06-D3(BJ)": 6.75}}, {"state": "the adsorbed complex", "is": "a minimum off the path, the lowest that was found with the gas whole, which may lie at another site", "energy_eV": -1.37, "lengths_Å": {"O116–H117": 1.01, "H117–N119": 1.73, "O116–H103": 1.7, "O116–H111": 1.72}, "stiff_vibrations_per_cm": [1645, 1662, 1696, 2970, 3426, 3539, 3570, 3605], "bonded_neighbours_Å": {"H103": "O100 0.99", "H111": "O107 0.99", "O116": "H118 0.97, H117 1.01", "H117": "O116 1.01", "N119": "H122 1.01, H121 1.01, H120 1.02"}, "bader_charges_e": {"H103": 0.69, "H111": 0.7, "O116": -1.36, "H117": 0.68, "N119": -1.26, "sum over the atoms from the gas": 0.06}, "gap_eV": {"r²SCAN+rVV10": 6.25, "HSE06-D3(BJ)": 7.15}, "dipole_e_Å": 0.36}, {"state": "the path's start", "is": "a minimum", "energy_eV": -0.61, "lengths_Å": {"Si112–O116": 3.12, "O116–H117": 0.99, "Si112–Cl115": 2.02, "H117–N119": 1.88, "H117–Cl115": 3.05}}, {"state": "the path's end", "is": "a minimum", "energy_eV": -2.16, "lengths_Å": {"Si112–O116": 1.62, "O116–H117": 1.72, "Si112–Cl115": 3.6, "H117–N119": 1.05, "H117–Cl115": 4.2}, "bonded_neighbours_Å": {"Si112": "O98 1.61, O116 1.62, Cl113 2.03, Cl114 2.04", "Cl115": "none", "O116": "H118 1.03, Si112 1.62", "H117": "N119 1.05", "N119": "H120 1.02, H122 1.02, H121 1.04, H117 1.05"}, "bader_charges_e": {"Si112": 3.09, "Cl115": -0.74, "O116": -1.5, "H117": 0.58, "N119": -1.36}, "gap_eV": {"r²SCAN+rVV10": 5.11, "HSE06-D3(BJ)": 5.87}, "dipole_e_Å": -0.23}, {"state": "the surface after the step", "is": "a minimum", "lengths_Å": {"Si112–O116": 1.61}, "stiff_vibrations_per_cm": [3848], "bonded_neighbours_Å": {"Si112": "O98 1.61, O116 1.61, Cl114 2.02, Cl113 2.05", "O116": "H118 0.96, Si112 1.61"}, "bader_charges_e": {"Si112": 3.09, "O116": -1.45}, "gap_eV": {"r²SCAN+rVV10": 6.36, "HSE06-D3(BJ)": 7.31}, "band_edges_from_the_vacuum_eV": {"r²SCAN+rVV10": {"highest_filled": -7.98, "lowest_empty": -1.62}, "HSE06-D3(BJ)": {"highest_filled": -8.92, "lowest_empty": -1.61}}, "dipole_e_Å": 0.05}, {"state": "the leaving gas", "is": "a molecule of NH₄Cl", "lengths_Å": {"H117–N119": 1.58, "H117–Cl115": 1.38}, "stiff_vibrations_per_cm": [1654, 1656, 1722, 3459, 3587, 3590], "bonded_neighbours_Å": {"Cl115": "H117 1.38", "H117": "Cl115 1.38", "N119": "H122 1.01, H121 1.01, H120 1.01"}, "bader_charges_e": {"Cl115": -0.55, "H117": 0.42, "N119": -1.24}, "homo_lumo_gap_eV": {"r²SCAN+rVV10": 6.24, "HSE06-D3(BJ)": 6.59}}]}, "structures": {"about": "Positions in Å of the reacting groups and the atoms that hold them, with the vacuum along +z. The slab is periodic in its plane, so two bonded atoms may be printed a cell apart. The minima and saddles are r²SCAN+rVV10's.", "the path's start": "O98 1.36 11.26 13.77; Si112 0.90 10.99 15.29; Cl113 2.19 12.11 16.41; Cl114 1.10 9.01 15.65; Cl115 -0.99 11.67 15.48; O116 -0.03 10.32 18.19; H117 -0.79 9.78 17.87; H118 -0.43 11.00 18.74; N119 -2.08 8.61 17.14; H120 -1.58 7.73 17.04; H121 -2.88 8.42 17.73; H122 -2.45 8.83 16.22", "the path's end": "O98 1.48 11.17 13.85; Si112 1.41 10.72 15.39; Cl113 2.56 12.00 16.47; Cl114 2.15 8.83 15.58; Cl115 -0.93 13.41 15.96; O116 -0.12 10.64 15.93; H117 -0.99 9.24 15.40; H118 -0.55 11.56 15.98; N119 -1.36 8.39 14.92; H120 -0.98 7.54 15.34; H121 -2.40 8.36 14.93; H122 -1.08 8.41 13.94"}, "run_times": ["search for the lowest product with the learned potential PET-MAD and D3(BJ), 2 runs (117 to 122 atoms): 543 to 690 s each on 16 vCPUs (AMD EPYC, Intel Xeon).", "first guesses at the step's saddles with the learned potential PET-MAD and D3(BJ), 2 runs (117 to 122 atoms): 446 to 505 s each on 16 vCPUs (AMD EPYC, Intel Xeon).", "relaxations with a learned potential, and not DFT, 3 runs (115 to 122 atoms): 24 to 40 s each on one shared H100.", "checks of the proposed structures with the learned potential PET-MAD and D3(BJ), 3 runs (117 to 122 atoms): 29 to 396 s each on 8 vCPUs (AMD EPYC, Intel Xeon).", "search for the step's paths with the learned potential PET-MAD and D3(BJ) (122 atoms): 6,079 s on 16 vCPUs (Intel Xeon).", "searches for saddles and their ends with a learned potential, and not DFT, 3 runs (122 atoms): 24 to 373 s each on one shared H100.", "single points of a molecule or a capped cluster in HSE06-D3(BJ), ωB97M-V, r²SCAN+rVV10, in a triple-zeta basis, in PySCF, 7 runs (3 to 13 atoms): 7 to 115 s each on 8 vCPUs (AMD EPYC, Intel Xeon).", "CCSD(T) of a molecule or a capped cluster in a triple-zeta basis, with MP2 in a quadruple-zeta one, in PySCF, 5 runs (3 to 7 atoms): 7 to 67 s each on 8 vCPUs (AMD EPYC, Intel Xeon).", "CCSD(T) of a molecule or a capped cluster in a triple-zeta basis, with MP2 in a quadruple-zeta one, in PySCF, 2 runs (13 atoms): 246 s each on 16 vCPUs (AMD EPYC)."]}